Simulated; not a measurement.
{"formula": "CaCuIn2", "space_group": "Cmcm", "property": "barrier to an atom's migration", "of": {"atom": "In", "mechanism": "interstitial", "path": "the easiest"}, "method": {"name": "a search for hops in the learned potential PET-MAD, which gave no path to be calculated in r²SCAN", "program": "UPET 0.3.1 and ASE 3.30", "known_error": "For self-interstitials in our tests, plain r²SCAN was within 0.06 eV of the measured barrier in four pure metals, and 0.8 eV above it in platinum."}, "notes": ["The search ran in the learned potential PET-MAD, in a supercell of 48 atoms that repeats every 10.7 Å, with the crystal's lattice held. The interstitial and its saddles were then relaxed again in a cell of 288 atoms (18.9 Å), whose energies are given.", "Within one search, any second potential only recalculates the energies, with no atom moved, and its figures aren't given here."], "structure": {"cell": {"a": 4.432, "b": 10.74, "c": 7.431}, "sites": [["Ca", "4c", 0, 0.067, 0.25], ["Cu", "4c", 0, 0.7846, 0.25], ["In", "8f", 0, 0.3557, 0.0516]], "relaxed_in": "r²SCAN", "starting_structure": "a measured one from the Crystallography Open Database"}, "values": {"barrier_eV": null}, "ground_state": {"method": "r²SCAN", "program": "dft", "energy_above_hull_meV_per_atom": 39, "magnetic_order": "none"}, "notes_on_the_results": {"notes": ["No barrier is given, since in the learned potential PET-MAD the extra In takes a site of Cu and pushes that atom out, which would then move on in its place.", "The interstitial can rest in several forms. The lowest turned up only along one of the paths, and is at (0.01, 0.21, 0.74), with 1 Cu at 2.85 Å, 6 In at 2.91 to 3.04 Å and 3 Ca at 3.18 to 3.34 Å (1 atom of Cu has moved 3.0 Å). Form A, which is 0.26 eV higher, is at (0.00, 0.22, 0.70), with 1 Cu at 2.51 Å and 5 In at 2.77 to 3.15 Å (1 atom of Cu has moved 2.1 Å).", "Energies are counted from the interstitial's lowest form. The lowest hops are one in which 2 atoms move together, by 2.61 and 2.61 Å, with its saddle at 1.19 eV; one in which 2 atoms move together, by 5.04 and 4.88 Å, at 1.39 eV in the smaller cell; one of 3.79 Å, at 1.47 eV; one of 5.60 Å along ⟨011⟩, at 1.57 eV in the smaller cell; one of 5.81 Å along ⟨110⟩, at 2.12 eV. A saddle that is given only for the smaller cell couldn't be followed into the larger. Of 13 candidate hops, 12 were followed to a saddle, and 4 of those proved to be several hops in a row.", "As the potential relaxes them, without DFT, the hops that it followed to a saddle cross the crystal along a at 1.19 eV, which fails a check and may be far off. That figure doesn't count as a value. As the potential relaxes it, a form of the interstitial has equivalent places 0.7 Å apart, which the search counts as one. No saddle was sought for the step between them, so if the path needs that step, the barrier may be higher. Every barrier, place, length and energy here, but the perfect crystal's, comes from structures that the learned potential relaxed and DFT didn't."]}, "run_times": {"this_property": ["The learned potential PET-MAD, relaxations and nudged elastic bands for an interstitial's hops, then single points of the smaller cell in PET-OMat (49 atoms, at least 12 paths, minima and saddles relaxed again with 289 atoms): 2.2 h on 16 vCPUs (AMD EPYC)."]}}